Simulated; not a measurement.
{"formula": "Rb2Cu3NiF12", "space_group": "R-3m", "property": "relaxed structure and formation energy", "method": {"name": "r²SCAN+U (U = 2.4 eV on Ni)", "program": "dft", "known_error": "On oxides and halides with a U in our tests, it missed measured formation enthalpies by 0.03 eV per atom and volumes by 1% on average. Its competing phases and elements may have used any of our builds. Put on one zero, their energies agreed within 0.13 meV per atom in nine of ten, but about one magnetic run in fifty ended in another state."}, "notes": ["A learned potential took the relaxation's first steps, and DFT finished it. No distortion of lower symmetry was looked for, except any that an order of spins or orbitals brings, so the crystal may be unstable against one.", "The hull is built from a list of measured and predicted phases of these elements, in the same method. Most of those were relaxed by a learned potential and then loosely by DFT, which in a few left the potential's cell as it was.", "The energies of the metals with a U, and of O₂, F₂ and Cl₂, each have a shift that is fitted to measured formation enthalpies.", "In our tests on fluorides of Cr and Co, the method favoured the metal's higher valence by about 0.2 eV per metal atom, which bears on the energy above the hull.", "The states at the Fermi level are averaged over about 0.1 eV.", "A label such as F1 counts that element's sites, in the structure's order.", "The formation energy is relative to bcc Rb, fcc Cu, Ni's fitted energy and F₂'s fitted energy.", "Our list of phases has no other structure of this formula, so none was compared.", "r²SCAN+U can choose the wrong magnetic order, or give one to a crystal that really has none."], "caution": "Some of these results are doubtful; see the notes after them.", "values": {"formation_energy_eV_per_atom": -2.201, "energy_above_hull_meV_per_atom": 0, "band_gap_eV": 0.0, "states_at_fermi_level_per_eV_per_atom": 0.26, "unenhanced_sommerfeld_coefficient_mJ_per_K2_per_mol_of_atoms": 0.61, "density_g_per_cm3": 4.16, "volume_Å3_per_atom": 14.37, "magnetic_order": "ferrimagnetic", "kind_of_order_is_decided_in_this_method": false, "net_moment_μB_per_formula_unit": 0.34, "dimensions_of_bonding": 3, "is_polar": false, "nearest_neighbours_Å": {"Cu–F": 1.88, "Ni–F": 1.98, "Rb–F": 3.02}, "neighbours": {"Rb": "18 F (6 at 3.02 to 3.12 and 12 at 3.59 to 3.64 Å)", "Cu": "6 F (2 at 1.88 and 4 at 1.93 Å) [CuF₆ octahedron, angles 86 to 94°]", "Ni": "6 F at 1.98 Å [NiF₆ octahedron, angles 85 to 95°]", "F1": "2 Cu at 1.93 Å (138° apart) and 3 Rb (1 at 3.12, 1 at 3.59 and 1 at 3.60 Å)", "F2": "1 Cu at 1.88 Å, 1 Ni at 1.98 Å (Cu–F–Ni 134°) and 1 Rb at 3.02 Å"}, "shortest_distances_of_other_pairs_Å": {"Cu–Ni": 3.55, "Cu–Cu": 3.6}, "lowest_mixture_of_other_formulas": [{"formula": "RbCu2F6", "space_group": "Fd-3m", "share_of_atoms": 0.5, "formation_energy_eV_per_atom": -2.128, "structure_is_from": "Alexandria"}, {"formula": "RbCuNiF6", "space_group": "Imma", "share_of_atoms": 0.5, "formation_energy_eV_per_atom": -2.264, "structure_is_from": "Alexandria"}], "energy_above_that_mixture_meV_per_atom": -5}, "structure": {"cell": {"a": 7.204, "c": 17.262}, "sites": [["Rb", "6c", 0, 0, 0.3739], ["Cu", "9d", 0.5, 0, 0.5], ["Ni", "3a", 0, 0, 0], ["F", "18h", 0.1299, 0.8701, 0.1876], ["F", "18h", 0.1353, 0.8647, 0.9398]], "relaxed_in": "r²SCAN+U (U = 2.4 eV on Ni)", "before_relaxation": {"source": "a calculated one from the Alexandria database", "space_group": "R-3m", "cell": {"a": 7.306, "c": 17.475}, "sites": [["Rb", "6c", 0, 0, 0.374], ["Cu", "9d", 0.5, 0, 0.5], ["Ni", "3a", 0, 0, 0], ["F", "18h", 0.1318, 0.8682, 0.1886], ["F", "18h", 0.1368, 0.8632, 0.9409]]}}, "notes_on_the_results": {"notes": ["Through its 6 F, Cu shares corners with 4 Cu (Cu–F–Cu 138°) and 2 Ni. Through its 6 F, Ni shares corners with 6 Cu. That count leaves out Rb.", "The relaxed crystal is itself among the listed phases, one from Alexandria.", "The magnetic order is undecided, since the lowest states are too close to rank with confidence.", "In its magnetic order, a distortion strains the crystal by up to 1.0% and shifts atoms by up to 0.03 Å, which is averaged out in the structure that is given. Before that averaging, 2/3 of Cu has 6 F (4 at 1.89 and 2 at 1.94 Å) and 1/3 has 6 F (2 at 1.87 and 4 at 1.94 Å).", "Occupations of the d shells' natural orbitals, out of 1 for each spin, with U = 2.4 eV on Ni: Ni, majority 1.00 × 3, 0.99, 0.98 and minority 1.00 × 2, 0.99, 0.11, 0.10.", "The electrons with a U may settle in several states, and this is the lowest that a search found in this cell.", "Its Fermi level lies about 0.4 eV above a gap of about 0.6 eV, with 1 electron between them for every 18 atoms.", "The crystal comes out as a metal with its U, which suits insulators: a U favours moments, and an order of charges or orbitals that would open a gap can be missed."]}, "run_times": {"relaxation_and_ground_state": ["The learned potential PET-OMat, first guess at the structure, which DFT may not use (18 atoms): 11 s on 4 vCPUs (AMD EPYC).", "r²SCAN+U single point, 9 runs (18 atoms): from 10 s (4×4×4 k-mesh, light settings) to 33 s (48 k-points, spin-polarised) on 4 vCPUs (Intel Xeon), summing to 3.1 min.", "r²SCAN+U single point, 12 runs (spin-polarised): from 8 s (18 atoms, 4×4×4 k-mesh, light settings) to 3.1 min (36 atoms, 216 k-points) on 16 vCPUs, summing to 7.3 min.", "r²SCAN+U search for the lowest filling of the orbitals, 3 runs (18 atoms, 2×2×2 k-mesh, spin-polarised, light settings): 24 to 54 s each on 4 vCPUs (Intel Xeon), summing to 1.7 min.", "r²SCAN+U relaxation, 4 runs (spin-polarised): from 22 s (18 atoms, 175 k-points, 5 steps) to 92 s (36 atoms, 72 k-points, 6 steps) on 16 vCPUs, summing to 3.2 min.", "r²SCAN+U single point with band energies, 2 runs (18 atoms, 432 k-points, spin-polarised): 42 s (bands at 11 k-points) and 87 s (bands at 258 k-points) on 16 vCPUs (Intel Xeon).", "Together these used 3.7 vCPU-hours."]}}